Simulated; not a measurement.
{"material": "amorphous Zn₀.₉Hf₀.₁O₁.₁ on 4H-SiC", "family": "amorphous insulators on GaN and silicon carbide", "design": {"channel": "4H-SiC", "host": "Zn", "guest": "Hf", "share": 0.1, "nitrogen": 0}, "what": "one periodic stack of amorphous Zn₀.₉Hf₀.₁O₁.₁ and 4H-SiC(0001), with two interfaces", "formula": "Hf6Zn54C120H24O78Si120", "method": "Quenched from the melt with the learned potential PET-MAD, and partly relaxed in r²SCAN with the channel's inner planes held. The barriers use this stack's line-up, HSE06 edges for the channel, and dielectric-dependent PBE0 edges for the vibrating glass. The channel is two mirrored halves, whose backs are capped with hydrogen and face each other across a gap.", "check_against_measurements": {"summary": "Barriers for holes were compared with 18 photoemission values from three groups, mostly of simple oxides on GaN. A change of insulator within one group's values was 0.63 eV off, against 1.03 eV for predicting no change, but among the metal oxides alone it was hardly better than predicting no change. Barriers for electrons failed the same check (1.6 eV off, no better than no change), and oxynitrides, the interface's own dipole and the other properties are unchecked.", "properties": {"barrier for holes": {"bar": "missed, with an error in a change of 0.63 eV, where 0.5 was allowed and predicting no change gives 1.03", "least_change_taken_as_resolved": "0.65 eV"}}, "failed": {"barrier for electrons": "an error in a change of 1.63 eV, against a bar of 0.50 and 1.60 for predicting no change"}}, "known_limit": "Against 12 measured cases on GaN and SiC, ten of this method's conduction edges were within about 0.8 eV, as often high as low. MgO's was about 3 eV too low, and that of an oxide of Al and Ti 1.5 eV too high. So a change in the barrier for electrons between insulators was no better than predicting none.", "caveats": ["By our own rule, a cell is partly crystallised if its cations' strongest Bragg peak is over half a perfect crystal's. Glassy ones have 0.15 to 0.4 of it, and some lie between.", "The hybrid's gaps of these glasses can miss those of real films by about 2 eV either way. Silica's is 9.9 eV against a measured 8.9 (Afanas'ev and Stesmans, 2000), and MgO's barriers on GaN are 2.3 eV for holes and 0.1 for electrons, against a measured 1.2 and 2.8 (Supardan and colleagues, 2019)."], "quench_ps": 15.0, "partly_crystallised": false, "strongest_bragg_peak_of_the_cations": 0.404, "barriers_ev": {"electrons": -1.52, "holes": 1.763}, "r2scan_gap_at_one_k_point_ev": 1.56, "largest_force_left_ev_angstrom": 0.068, "structure_from_learned_potential": {"lattice_angstrom": [[9.228, 5.328, 0.0], [-9.228, 5.328, 0.0], [0.0, 0.0, 47.574]], "sites_fractional": [["Si", 0.9992, 0.5053, 0.5763], ["Si", 0.1689, 0.8373, 0.5766], ["Si", 0.0011, 0.0031, 0.5751], ["Si", 0.168, 0.3393, 0.5756], ["Si", 0.3335, 0.6693, 0.5764], ["Si", 0.337, 0.1688, 0.575], ["Si", 0.5007, 0.504, 0.5759], ["Si", 0.6713, 0.8396, 0.5749], ["Si", 0.5018, 0.0051, 0.5766], ["Si", 0.6679, 0.3401, 0.5776], ["Si", 0.8351, 0.6718, 0.5764], ["Si", 0.8365, 0.1719, 0.577], ["C", 0.1684, 0.6704, 0.5631], ["C", 0.3352, 0.0017, 0.5626], ["C", 0.1688, 0.171, 0.5631], ["C", 0.335, 0.5045, 0.5628], ["C", 0.5011, 0.8368, 0.5636], ["C", 0.5016, 0.338, 0.5628], ["C", 0.668, 0.6701, 0.5629], ["C", 0.836, 0.0053, 0.5622], ["C", 0.6685, 0.1719, 0.5639], ["C", 0.8332, 0.5045, 0.5632], ["C", 0.002, 0.8362, 0.5628], ["C", 0.0012, 0.3383, 0.5631], ["Si", 0.167, 0.6673, 0.5234], ["Si", 0.3337, 1.0, 0.5231], ["Si", 0.1669, 0.1674, 0.5232], ["Si", 0.3335, 0.5008, 0.5231], ["Si", 0.4998, 0.8339, 0.5234], ["Si", 0.5005, 0.3342, 0.5232], ["Si", 0.6669, 0.6669, 0.5231], ["Si", 0.8337, 0.001, 0.5229], ["Si", 0.6669, 0.1678, 0.5238], ["Si", 0.833, 0.5006, 0.5235], ["Si", 0.0003, 0.8334, 0.5232], ["Si", 0.9999, 0.3341, 0.5234], ["C", 0.1667, 0.5, 0.51], ["C", 0.3333, 0.8333, 0.51], ["C", 0.1667, 1.0, 0.51], ["C", 0.3333, 0.3333, 0.51], ["C", 0.5, 0.6667, 0.51], ["C", 0.5, 0.1667, 0.51], ["C", 0.6667, 0.5, 0.51], ["C", 0.8333, 0.8333, 0.51], ["C", 0.6667, 1.0, 0.51], ["C", 0.8333, 0.3333, 0.51], ["C", 0.0, 0.6667, 0.51], ["C", 0.0, 0.1667, 0.51], ["Si", 0.1667, 0.5, 0.4702], ["Si", 0.3333, 0.8333, 0.4702], ["Si", 0.1667, 1.0, 0.4702], ["Si", 0.3333, 0.3333, 0.4702], ["Si", 0.5, 0.6667, 0.4702], ["Si", 0.5, 0.1667, 0.4702], ["Si", 0.6667, 0.5, 0.4702], ["Si", 0.8333, 0.8333, 0.4702], ["Si", 0.6667, 1.0, 0.4702], ["Si", 0.8333, 0.3333, 0.4702], ["Si", 0.0, 0.6667, 0.4702], ["Si", 0.0, 0.1667, 0.4702], ["C", 0.1667, 0.6667, 0.4569], ["C", 0.3333, 0.0, 0.4569], ["C", 0.1667, 0.1667, 0.4569], ["C", 0.3333, 0.5, 0.4569], ["C", 0.5, 0.8333, 0.4569], ["C", 0.5, 0.3333, 0.4569], ["C", 0.6667, 0.6667, 0.4569], ["C", 0.8333, 0.0, 0.4569], ["C", 0.6667, 0.1667, 0.4569], ["C", 0.8333, 0.5, 0.4569], ["C", 0.0, 0.8333, 0.4569], ["C", 0.0, 0.3333, 0.4569], ["Si", 0.1667, 0.6667, 0.4172], ["Si", 0.3333, 0.0, 0.4172], ["Si", 0.1667, 0.1667, 0.4172], ["Si", 0.3333, 0.5, 0.4172], ["Si", 0.5, 0.8333, 0.4172], ["Si", 0.5, 0.3333, 0.4172], ["Si", 0.6667, 0.6667, 0.4172], ["Si", 0.8333, 0.0, 0.4172], ["Si", 0.6667, 0.1667, 0.4172], ["Si", 0.8333, 0.5, 0.4172], ["Si", 0.0, 0.8333, 0.4172], ["Si", 0.0, 0.3333, 0.4172], ["C", 1.0, 0.5, 0.4041], ["C", 0.1667, 0.8333, 0.4041], ["C", 0.0, 0.0, 0.4041], ["C", 0.1667, 0.3333, 0.4041], ["C", 0.3333, 0.6667, 0.4041], ["C", 0.3333, 0.1667, 0.4041], ["C", 0.5, 0.5, 0.4041], ["C", 0.6667, 0.8333, 0.4041], ["C", 0.5, 1.0, 0.4041], ["C", 0.6667, 0.3333, 0.4041], ["C", 0.8333, 0.6667, 0.4041], ["C", 0.8333, 0.1667, 0.4041], ["Si", 1.0, 0.5, 0.3643], ["Si", 0.1667, 0.8333, 0.3643], ["Si", 0.0, 0.0, 0.3643], ["Si", 0.1667, 0.3333, 0.3643], ["Si", 0.3333, 0.6667, 0.3643], ["Si", 0.3333, 0.1667, 0.3643], ["Si", 0.5, 0.5, 0.3643], ["Si", 0.6667, 0.8333, 0.3643], ["Si", 0.5, 1.0, 0.3643], ["Si", 0.6667, 0.3333, 0.3643], ["Si", 0.8333, 0.6667, 0.3643], ["Si", 0.8333, 0.1667, 0.3643], ["C", 0.1667, 0.6667, 0.3511], ["C", 0.3333, 0.0, 0.3511], ["C", 0.1667, 0.1667, 0.3511], ["C", 0.3333, 0.5, 0.3511], ["C", 0.5, 0.8333, 0.3511], ["C", 0.5, 0.3333, 0.3511], ["C", 0.6667, 0.6667, 0.3511], ["C", 0.8333, 0.0, 0.3511], ["C", 0.6667, 0.1667, 0.3511], ["C", 0.8333, 0.5, 0.3511], ["C", 0.0, 0.8333, 0.3511], ["C", 0.0, 0.3333, 0.3511], ["H", 0.1667, 0.6667, 0.3286], ["H", 0.3333, 0.0, 0.3286], ["H", 0.1667, 0.1667, 0.3286], ["H", 0.3333, 0.5, 0.3286], ["H", 0.5, 0.8333, 0.3286], ["H", 0.5, 0.3333, 0.3286], ["H", 0.6667, 0.6667, 0.3286], ["H", 0.8333, 0.0, 0.3286], ["H", 0.6667, 0.1667, 0.3286], ["H", 0.8333, 0.5, 0.3286], ["H", 0.0, 0.8333, 0.3286], ["H", 0.0, 0.3333, 0.3286], ["Si", 0.0023, 0.5019, 0.9999], ["Si", 0.1637, 0.8337, 0.0004], ["Si", 0.9972, 0.9995, 0.0], ["Si", 0.1655, 0.3336, 0.0008], ["Si", 0.3324, 0.6679, 0.0004], ["Si", 0.3286, 0.1655, 0.0007], ["Si", 0.4995, 0.5039, 0.9997], ["Si", 0.6633, 0.8321, 0.999], ["Si", 0.5006, 0.0034, 0.0006], ["Si", 0.6698, 0.3342, 0.0005], ["Si", 0.8304, 0.6649, 0.9979], ["Si", 0.8328, 0.1648, 0.0005], ["C", 0.1668, 0.6685, 0.0132], ["C", 0.3315, 0.0004, 0.0136], ["C", 0.1638, 0.1663, 0.0137], ["C", 0.3328, 0.5012, 0.0132], ["C", 0.4986, 0.8345, 0.0131], ["C", 0.4997, 0.3345, 0.012], ["C", 0.6659, 0.6671, 0.0128], ["C", 0.8307, 0.9976, 0.0129], ["C", 0.6674, 0.1677, 0.0137], ["C", 0.8346, 0.5013, 0.0129], ["C", 0.9966, 0.8322, 0.0125], ["C", 0.9995, 0.3337, 0.0136], ["Si", 0.1667, 0.667, 0.0529], ["Si", 0.3329, 0.9999, 0.0531], ["Si", 0.1659, 0.1664, 0.0532], ["Si", 0.3335, 0.5004, 0.053], ["Si", 0.4998, 0.8335, 0.0528], ["Si", 0.5002, 0.3338, 0.0526], ["Si", 0.6668, 0.6668, 0.0525], ["Si", 0.8327, 0.9992, 0.0527], ["Si", 0.667, 0.167, 0.0531], ["Si", 0.8337, 0.5004, 0.0526], ["Si", 0.9989, 0.8328, 0.0525], ["Si", 0.9998, 0.3334, 0.053], ["C", 0.1667, 0.5, 0.066], ["C", 0.3333, 0.8333, 0.066], ["C", 0.1667, 1.0, 0.066], ["C", 0.3333, 0.3333, 0.066], ["C", 0.5, 0.6667, 0.066], ["C", 0.5, 0.1667, 0.066], ["C", 0.6667, 0.5, 0.066], ["C", 0.8333, 0.8333, 0.066], ["C", 0.6667, 1.0, 0.066], ["C", 0.8333, 0.3333, 0.066], ["C", 0.0, 0.6667, 0.066], ["C", 0.0, 0.1667, 0.066], ["Si", 0.1667, 0.5, 0.1058], ["Si", 0.3333, 0.8333, 0.1058], ["Si", 0.1667, 1.0, 0.1058], ["Si", 0.3333, 0.3333, 0.1058], ["Si", 0.5, 0.6667, 0.1058], ["Si", 0.5, 0.1667, 0.1058], ["Si", 0.6667, 0.5, 0.1058], ["Si", 0.8333, 0.8333, 0.1058], ["Si", 0.6667, 1.0, 0.1058], ["Si", 0.8333, 0.3333, 0.1058], ["Si", 0.0, 0.6667, 0.1058], ["Si", 0.0, 0.1667, 0.1058], ["C", 0.1667, 0.6667, 0.1191], ["C", 0.3333, 0.0, 0.1191], ["C", 0.1667, 0.1667, 0.1191], ["C", 0.3333, 0.5, 0.1191], ["C", 0.5, 0.8333, 0.1191], ["C", 0.5, 0.3333, 0.1191], ["C", 0.6667, 0.6667, 0.1191], ["C", 0.8333, 0.0, 0.1191], ["C", 0.6667, 0.1667, 0.1191], ["C", 0.8333, 0.5, 0.1191], ["C", 0.0, 0.8333, 0.1191], ["C", 0.0, 0.3333, 0.1191], ["Si", 0.1667, 0.6667, 0.1588], ["Si", 0.3333, 0.0, 0.1588], ["Si", 0.1667, 0.1667, 0.1588], ["Si", 0.3333, 0.5, 0.1588], ["Si", 0.5, 0.8333, 0.1588], ["Si", 0.5, 0.3333, 0.1588], ["Si", 0.6667, 0.6667, 0.1588], ["Si", 0.8333, 0.0, 0.1588], ["Si", 0.6667, 0.1667, 0.1588], ["Si", 0.8333, 0.5, 0.1588], ["Si", 0.0, 0.8333, 0.1588], ["Si", 0.0, 0.3333, 0.1588], ["C", 1.0, 0.5, 0.1719], ["C", 0.1667, 0.8333, 0.1719], ["C", 0.0, 0.0, 0.1719], ["C", 0.1667, 0.3333, 0.1719], ["C", 0.3333, 0.6667, 0.1719], ["C", 0.3333, 0.1667, 0.1719], ["C", 0.5, 0.5, 0.1719], ["C", 0.6667, 0.8333, 0.1719], ["C", 0.5, 1.0, 0.1719], ["C", 0.6667, 0.3333, 0.1719], ["C", 0.8333, 0.6667, 0.1719], ["C", 0.8333, 0.1667, 0.1719], ["Si", 1.0, 0.5, 0.2117], ["Si", 0.1667, 0.8333, 0.2117], ["Si", 0.0, 0.0, 0.2117], ["Si", 0.1667, 0.3333, 0.2117], ["Si", 0.3333, 0.6667, 0.2117], ["Si", 0.3333, 0.1667, 0.2117], ["Si", 0.5, 0.5, 0.2117], ["Si", 0.6667, 0.8333, 0.2117], ["Si", 0.5, 1.0, 0.2117], ["Si", 0.6667, 0.3333, 0.2117], ["Si", 0.8333, 0.6667, 0.2117], ["Si", 0.8333, 0.1667, 0.2117], ["C", 0.1667, 0.6667, 0.225], ["C", 0.3333, 0.0, 0.225], ["C", 0.1667, 0.1667, 0.225], ["C", 0.3333, 0.5, 0.225], ["C", 0.5, 0.8333, 0.225], ["C", 0.5, 0.3333, 0.225], ["C", 0.6667, 0.6667, 0.225], ["C", 0.8333, 0.0, 0.225], ["C", 0.6667, 0.1667, 0.225], ["C", 0.8333, 0.5, 0.225], ["C", 0.0, 0.8333, 0.225], ["C", 0.0, 0.3333, 0.225], ["H", 0.1667, 0.6667, 0.2474], ["H", 0.3333, 0.0, 0.2474], ["H", 0.1667, 0.1667, 0.2474], ["H", 0.3333, 0.5, 0.2474], ["H", 0.5, 0.8333, 0.2474], ["H", 0.5, 0.3333, 0.2474], ["H", 0.6667, 0.6667, 0.2474], ["H", 0.8333, 0.0, 0.2474], ["H", 0.6667, 0.1667, 0.2474], ["H", 0.8333, 0.5, 0.2474], ["H", 0.0, 0.8333, 0.2474], ["H", 0.0, 0.3333, 0.2474], ["Zn", 0.3042, 0.4564, 0.8796], ["Zn", 0.9817, 0.6508, 0.6375], ["O", 0.645, 0.8207, 0.965], ["Zn", 0.8011, 0.4584, 0.8499], ["Zn", 0.626, 0.7884, 0.687], ["O", 0.3242, 0.5029, 0.9193], ["O", 0.075, 0.3308, 0.7641], ["O", 0.6519, 0.6875, 0.9088], ["O", 0.0074, 0.8427, 0.6589], ["Zn", 0.1295, 0.6715, 0.814], ["O", 0.1638, 0.8395, 0.9657], ["Zn", 0.7435, 0.4108, 0.7429], ["O", 0.8358, 0.1633, 0.9664], ["O", 0.6208, 0.5097, 0.8064], ["O", 0.1093, 0.3117, 0.868], ["Zn", 0.0839, 0.6327, 0.7404], ["Zn", 0.844, 0.2008, 0.6763], ["O", 0.5793, 0.3482, 0.7197], ["Zn", 0.9408, 0.339, 0.7943], ["Zn", 0.4182, 0.756, 0.8428], ["Zn", 0.0608, 0.8668, 0.7588], ["Zn", 0.0183, 0.1922, 0.6366], ["O", 0.4958, 0.5075, 0.6109], ["O", 0.0631, 0.0447, 0.757], ["O", 0.3171, 0.1608, 0.9661], ["O", 0.8232, 0.6566, 0.964], ["O", 0.9974, 0.9978, 0.6095], ["O", 0.4966, 0.9299, 0.7211], ["O", 0.1559, 0.6736, 0.66], ["Zn", 0.6647, 0.5089, 0.6376], ["Zn", 0.2816, 0.5117, 0.7849], ["Zn", 0.1759, 0.8455, 0.6846], ["O", 0.361, 0.4308, 0.7551], ["Zn", 0.4894, 0.1691, 0.9457], ["Zn", 0.6664, 0.3605, 0.6839], ["Zn", 0.5634, 0.8616, 0.792], ["O", 0.8397, 0.0226, 0.657], ["Zn", 0.3198, 0.2449, 0.6839], ["Zn", 0.5332, 0.4895, 0.7337], ["O", 0.2761, 0.3216, 0.8068], ["Zn", 0.31, 0.0071, 0.8403], ["O", 0.2793, 0.8126, 0.8381], ["O", 0.0039, 0.0067, 0.9653], ["O", 0.9298, 0.6273, 0.83], ["Hf", 0.1422, 0.9823, 0.9377], ["O", 0.5001, 0.0128, 0.9665], ["Zn", 0.3381, 0.3397, 0.9403], ["O", 0.1821, 0.176, 0.6523], ["Zn", 0.9142, 0.265, 0.882], ["O", 0.8598, 0.1431, 0.7149], ["O", 0.1725, 0.8416, 0.6111], ["Zn", 0.9982, 0.0593, 0.7157], ["O", 0.5018, 0.0065, 0.6116], ["O", 0.2153, 0.586, 0.7195], ["O", 0.3315, 0.2779, 0.8669], ["O", 0.7241, 0.9313, 0.7657], ["Zn", 0.331, 0.831, 0.6363], ["O", 0.3322, 0.6659, 0.6118], ["O", 0.3302, 0.6676, 0.9653], ["Zn", 0.4972, 0.9964, 0.6843], ["O", 0.0301, 0.3571, 0.6634], ["Zn", 0.1132, 0.3082, 0.8278], ["O", 0.838, 0.8618, 0.7075], ["Zn", 0.825, 0.8571, 0.8955], ["Zn", 0.3393, 0.8466, 0.9478], ["Zn", 0.5098, 0.6899, 0.6315], ["O", 0.6204, 0.4425, 0.8614], ["O", 0.6615, 0.35, 0.6117], ["O", 0.4414, 0.8092, 0.915], ["Zn", 0.1551, 0.4839, 0.9416], ["O", 0.3445, 0.165, 0.6092], ["Zn", 0.5175, 0.1833, 0.6352], ["O", 0.3272, 0.002, 0.9218], ["O", 0.0111, 0.5025, 0.9656], ["O", 0.5207, 0.8505, 0.6589], ["O", 0.8424, 0.1695, 0.611], ["O", 0.8981, 0.8227, 0.7952], ["Zn", 0.6736, 0.0173, 0.633], ["O", 0.6636, 0.6887, 0.6555], ["Zn", 0.8841, 0.7116, 0.695], ["O", 0.0236, 0.9137, 0.9034], ["O", 0.1686, 0.3341, 0.9663], ["Zn", 0.339, 0.3277, 0.6293], ["Zn", 0.9506, 0.3174, 0.7359], ["Zn", 0.6851, 0.0162, 0.7334], ["Hf", 0.1134, 0.1203, 0.8785], ["Zn", 0.4296, 0.9451, 0.894], ["O", 0.5204, 0.341, 0.9235], ["O", 0.9221, 0.1472, 0.8139], ["O", 0.6547, 0.1783, 0.6676], ["O", 0.5438, 0.6728, 0.7204], ["O", 0.9178, 0.4599, 0.7195], ["O", 0.7534, 0.6117, 0.7506], ["Zn", 0.4063, 0.7316, 0.7355], ["Zn", 0.9553, 0.8261, 0.8358], ["O", 0.4665, 0.1803, 0.8195], ["O", 0.0696, 0.7892, 0.7187], ["O", 0.6766, 0.3321, 0.9655], ["O", 0.6808, 0.8457, 0.6094], ["O", 0.0585, 0.7023, 0.776], ["Zn", 0.209, 0.2383, 0.7669], ["Zn", 0.6692, 0.5088, 0.9437], ["Zn", 0.9139, 0.0113, 0.7861], ["O", 0.1903, 0.2304, 0.7119], ["O", 0.798, 0.2824, 0.8533], ["O", 0.3341, 0.9905, 0.6629], ["Hf", 0.4558, 0.3546, 0.8275], ["Hf", 0.849, 0.8573, 0.6392], ["Zn", 0.0604, 0.5183, 0.6876], ["O", 0.8209, 0.5464, 0.6686], ["O", 0.174, 0.3506, 0.6103], ["Zn", 0.8425, 0.333, 0.9481], ["O", 0.4965, 0.5127, 0.9647], ["O", 0.7843, 0.8086, 0.8542], ["O", 0.1256, 0.4877, 0.8122], ["Hf", 0.8185, 0.6026, 0.7908], ["O", 0.4889, 0.3315, 0.6596], ["O", 0.1272, 0.0016, 0.8469], ["Zn", 0.7303, 0.7785, 0.743], ["Zn", 0.2301, 0.4164, 0.7246], ["Zn", 0.1393, 0.4982, 0.6328], ["O", 0.1692, 0.1759, 0.9201], ["Zn", 0.1829, 0.0083, 0.6349], ["Zn", 0.6121, 0.1357, 0.8381], ["Zn", 0.6226, 0.6269, 0.8659], ["O", 0.8923, 0.0612, 0.8809], ["Zn", 0.4955, 0.2728, 0.886], ["O", 0.8157, 0.4076, 0.7804], ["O", 0.9982, 0.5155, 0.6103], ["Hf", 0.5079, 0.6893, 0.9354], ["Zn", 0.797, 0.9966, 0.8427], ["O", 0.4357, 0.5942, 0.8525], ["O", 0.6004, 0.944, 0.8293], ["Zn", 0.9989, 0.1771, 0.9439], ["O", 0.4773, 0.0943, 0.8703], ["O", 0.9699, 0.3264, 0.9202], ["O", 0.8345, 0.6811, 0.6112], ["O", 0.3911, 0.7172, 0.7766]]}, "structure_after_r2scan": {"lattice_angstrom": [[9.228, 5.328, 0.0], [-9.228, 5.328, 0.0], [0.0, 0.0, 47.574]], "sites_fractional": [["Si", 0.9978, 0.5015, 0.576], ["Si", 0.1677, 0.8337, 0.5763], ["Si", 0.9995, 0.9992, 0.575], ["Si", 0.1668, 0.3356, 0.5755], ["Si", 0.332, 0.6657, 0.5761], ["Si", 0.3358, 0.165, 0.5748], ["Si", 0.499, 0.4999, 0.5757], ["Si", 0.67, 0.8358, 0.5747], ["Si", 0.5007, 0.0013, 0.5765], ["Si", 0.6668, 0.3363, 0.5773], ["Si", 0.8338, 0.6679, 0.576], ["Si", 0.8352, 0.1681, 0.5769], ["C", 0.167, 0.6671, 0.5631], ["C", 0.3342, 0.9985, 0.5625], ["C", 0.1676, 0.1675, 0.5632], ["C", 0.3337, 0.5011, 0.5627], ["C", 0.5002, 0.8336, 0.5635], ["C", 0.5004, 0.3345, 0.5627], ["C", 0.6666, 0.6666, 0.5629], ["C", 0.8348, 0.002, 0.5622], ["C", 0.6675, 0.1685, 0.564], ["C", 0.8322, 0.5012, 0.5631], ["C", 0.0009, 0.8331, 0.5628], ["C", 0.0, 0.3349, 0.5631], ["Si", 0.1668, 0.6668, 0.5233], ["Si", 0.3336, 0.9994, 0.523], ["Si", 0.1667, 0.1668, 0.5232], ["Si", 0.3333, 0.5002, 0.523], ["Si", 0.4997, 0.8334, 0.5233], ["Si", 0.5003, 0.3337, 0.5232], ["Si", 0.6666, 0.6663, 0.5231], ["Si", 0.8336, 0.0005, 0.5229], ["Si", 0.6668, 0.1672, 0.5238], ["Si", 0.8328, 0.5, 0.5234], ["Si", 0.0001, 0.8329, 0.5231], ["Si", 0.9997, 0.3334, 0.5233], ["C", 0.1667, 0.5, 0.51], ["C", 0.3333, 0.8333, 0.51], ["C", 0.1667, 1.0, 0.51], ["C", 0.3333, 0.3333, 0.51], ["C", 0.5, 0.6667, 0.51], ["C", 0.5, 0.1667, 0.51], ["C", 0.6667, 0.5, 0.51], ["C", 0.8333, 0.8333, 0.51], ["C", 0.6667, 1.0, 0.51], ["C", 0.8333, 0.3333, 0.51], ["C", 0.0, 0.6667, 0.51], ["C", 0.0, 0.1667, 0.51], ["Si", 0.1667, 0.5, 0.4702], ["Si", 0.3333, 0.8333, 0.4702], ["Si", 0.1667, 1.0, 0.4702], ["Si", 0.3333, 0.3333, 0.4702], ["Si", 0.5, 0.6667, 0.4702], ["Si", 0.5, 0.1667, 0.4702], ["Si", 0.6667, 0.5, 0.4702], ["Si", 0.8333, 0.8333, 0.4702], ["Si", 0.6667, 1.0, 0.4702], ["Si", 0.8333, 0.3333, 0.4702], ["Si", 0.0, 0.6667, 0.4702], ["Si", 0.0, 0.1667, 0.4702], ["C", 0.1667, 0.6667, 0.4569], ["C", 0.3333, 0.0, 0.4569], ["C", 0.1667, 0.1667, 0.4569], ["C", 0.3333, 0.5, 0.4569], ["C", 0.5, 0.8333, 0.4569], ["C", 0.5, 0.3333, 0.4569], ["C", 0.6667, 0.6667, 0.4569], ["C", 0.8333, 0.0, 0.4569], ["C", 0.6667, 0.1667, 0.4569], ["C", 0.8333, 0.5, 0.4569], ["C", 0.0, 0.8333, 0.4569], ["C", 0.0, 0.3333, 0.4569], ["Si", 0.1667, 0.6667, 0.4172], ["Si", 0.3333, 0.0, 0.4172], ["Si", 0.1667, 0.1667, 0.4172], ["Si", 0.3333, 0.5, 0.4172], ["Si", 0.5, 0.8333, 0.4172], ["Si", 0.5, 0.3333, 0.4172], ["Si", 0.6667, 0.6667, 0.4172], ["Si", 0.8333, 0.0, 0.4172], ["Si", 0.6667, 0.1667, 0.4172], ["Si", 0.8333, 0.5, 0.4172], ["Si", 0.0, 0.8333, 0.4172], ["Si", 0.0, 0.3333, 0.4172], ["C", 1.0, 0.5, 0.4041], ["C", 0.1667, 0.8333, 0.4041], ["C", 0.0, 0.0, 0.4041], ["C", 0.1667, 0.3333, 0.4041], ["C", 0.3333, 0.6667, 0.4041], ["C", 0.3333, 0.1667, 0.4041], ["C", 0.5, 0.5, 0.4041], ["C", 0.6667, 0.8333, 0.4041], ["C", 0.5, 1.0, 0.4041], ["C", 0.6667, 0.3333, 0.4041], ["C", 0.8333, 0.6667, 0.4041], ["C", 0.8333, 0.1667, 0.4041], ["Si", 1.0, 0.5, 0.3643], ["Si", 0.1667, 0.8333, 0.3643], ["Si", 0.0, 0.0, 0.3643], ["Si", 0.1667, 0.3333, 0.3643], ["Si", 0.3333, 0.6667, 0.3643], ["Si", 0.3333, 0.1667, 0.3643], ["Si", 0.5, 0.5, 0.3643], ["Si", 0.6667, 0.8333, 0.3643], ["Si", 0.5, 1.0, 0.3643], ["Si", 0.6667, 0.3333, 0.3643], ["Si", 0.8333, 0.6667, 0.3643], ["Si", 0.8333, 0.1667, 0.3643], ["C", 0.1667, 0.6667, 0.3511], ["C", 0.3333, 0.0, 0.3511], ["C", 0.1667, 0.1667, 0.3511], ["C", 0.3333, 0.5, 0.3511], ["C", 0.5, 0.8333, 0.3511], ["C", 0.5, 0.3333, 0.3511], ["C", 0.6667, 0.6667, 0.3511], ["C", 0.8333, 0.0, 0.3511], ["C", 0.6667, 0.1667, 0.3511], ["C", 0.8333, 0.5, 0.3511], ["C", 0.0, 0.8333, 0.3511], ["C", 0.0, 0.3333, 0.3511], ["H", 0.1667, 0.6667, 0.3286], ["H", 0.3333, 0.0, 0.3286], ["H", 0.1667, 0.1667, 0.3286], ["H", 0.3333, 0.5, 0.3286], ["H", 0.5, 0.8333, 0.3286], ["H", 0.5, 0.3333, 0.3286], ["H", 0.6667, 0.6667, 0.3286], ["H", 0.8333, 0.0, 0.3286], ["H", 0.6667, 0.1667, 0.3286], ["H", 0.8333, 0.5, 0.3286], ["H", 0.0, 0.8333, 0.3286], ["H", 0.0, 0.3333, 0.3286], ["Si", 0.0024, 0.5003, 0.9998], ["Si", 0.1642, 0.8318, 0.0007], ["Si", 0.9977, 0.9979, 0.0002], ["Si", 0.1655, 0.3316, 0.0009], ["Si", 0.3326, 0.6659, 0.0005], ["Si", 0.3287, 0.1639, 0.0008], ["Si", 0.4995, 0.5018, 0.9998], ["Si", 0.6633, 0.8304, 0.9991], ["Si", 0.5012, 0.002, 0.0008], ["Si", 0.6702, 0.3328, 0.0005], ["Si", 0.8306, 0.6632, 0.9979], ["Si", 0.8327, 0.1629, 0.0005], ["C", 0.167, 0.6667, 0.0132], ["C", 0.3319, 0.9992, 0.0136], ["C", 0.1642, 0.1649, 0.0137], ["C", 0.3328, 0.4993, 0.0132], ["C", 0.4989, 0.8332, 0.0131], ["C", 0.4999, 0.3329, 0.012], ["C", 0.6661, 0.6656, 0.0128], ["C", 0.8309, 0.996, 0.0129], ["C", 0.6677, 0.1665, 0.0137], ["C", 0.8349, 0.5, 0.0128], ["C", 0.997, 0.8307, 0.0125], ["C", 0.9995, 0.3322, 0.0134], ["Si", 0.1667, 0.6666, 0.0529], ["Si", 0.3329, 0.9997, 0.053], ["Si", 0.1659, 0.1661, 0.0531], ["Si", 0.3334, 0.5001, 0.0529], ["Si", 0.4998, 0.8332, 0.0528], ["Si", 0.5002, 0.3335, 0.0526], ["Si", 0.6668, 0.6666, 0.0525], ["Si", 0.8327, 0.9988, 0.0527], ["Si", 0.6671, 0.1667, 0.0531], ["Si", 0.8338, 0.5002, 0.0526], ["Si", 0.9989, 0.8325, 0.0525], ["Si", 0.9997, 0.3331, 0.0529], ["C", 0.1667, 0.5, 0.066], ["C", 0.3333, 0.8333, 0.066], ["C", 0.1667, 1.0, 0.066], ["C", 0.3333, 0.3333, 0.066], ["C", 0.5, 0.6667, 0.066], ["C", 0.5, 0.1667, 0.066], ["C", 0.6667, 0.5, 0.066], ["C", 0.8333, 0.8333, 0.066], ["C", 0.6667, 1.0, 0.066], ["C", 0.8333, 0.3333, 0.066], ["C", 0.0, 0.6667, 0.066], ["C", 0.0, 0.1667, 0.066], ["Si", 0.1667, 0.5, 0.1058], ["Si", 0.3333, 0.8333, 0.1058], ["Si", 0.1667, 1.0, 0.1058], ["Si", 0.3333, 0.3333, 0.1058], ["Si", 0.5, 0.6667, 0.1058], ["Si", 0.5, 0.1667, 0.1058], ["Si", 0.6667, 0.5, 0.1058], ["Si", 0.8333, 0.8333, 0.1058], ["Si", 0.6667, 1.0, 0.1058], ["Si", 0.8333, 0.3333, 0.1058], ["Si", 0.0, 0.6667, 0.1058], ["Si", 0.0, 0.1667, 0.1058], ["C", 0.1667, 0.6667, 0.1191], ["C", 0.3333, 0.0, 0.1191], ["C", 0.1667, 0.1667, 0.1191], ["C", 0.3333, 0.5, 0.1191], ["C", 0.5, 0.8333, 0.1191], ["C", 0.5, 0.3333, 0.1191], ["C", 0.6667, 0.6667, 0.1191], ["C", 0.8333, 0.0, 0.1191], ["C", 0.6667, 0.1667, 0.1191], ["C", 0.8333, 0.5, 0.1191], ["C", 0.0, 0.8333, 0.1191], ["C", 0.0, 0.3333, 0.1191], ["Si", 0.1667, 0.6667, 0.1588], ["Si", 0.3333, 0.0, 0.1588], ["Si", 0.1667, 0.1667, 0.1588], ["Si", 0.3333, 0.5, 0.1588], ["Si", 0.5, 0.8333, 0.1588], ["Si", 0.5, 0.3333, 0.1588], ["Si", 0.6667, 0.6667, 0.1588], ["Si", 0.8333, 0.0, 0.1588], ["Si", 0.6667, 0.1667, 0.1588], ["Si", 0.8333, 0.5, 0.1588], ["Si", 0.0, 0.8333, 0.1588], ["Si", 0.0, 0.3333, 0.1588], ["C", 1.0, 0.5, 0.1719], ["C", 0.1667, 0.8333, 0.1719], ["C", 0.0, 0.0, 0.1719], ["C", 0.1667, 0.3333, 0.1719], ["C", 0.3333, 0.6667, 0.1719], ["C", 0.3333, 0.1667, 0.1719], ["C", 0.5, 0.5, 0.1719], ["C", 0.6667, 0.8333, 0.1719], ["C", 0.5, 1.0, 0.1719], ["C", 0.6667, 0.3333, 0.1719], ["C", 0.8333, 0.6667, 0.1719], ["C", 0.8333, 0.1667, 0.1719], ["Si", 1.0, 0.5, 0.2117], ["Si", 0.1667, 0.8333, 0.2117], ["Si", 0.0, 0.0, 0.2117], ["Si", 0.1667, 0.3333, 0.2117], ["Si", 0.3333, 0.6667, 0.2117], ["Si", 0.3333, 0.1667, 0.2117], ["Si", 0.5, 0.5, 0.2117], ["Si", 0.6667, 0.8333, 0.2117], ["Si", 0.5, 1.0, 0.2117], ["Si", 0.6667, 0.3333, 0.2117], ["Si", 0.8333, 0.6667, 0.2117], ["Si", 0.8333, 0.1667, 0.2117], ["C", 0.1667, 0.6667, 0.225], ["C", 0.3333, 0.0, 0.225], ["C", 0.1667, 0.1667, 0.225], ["C", 0.3333, 0.5, 0.225], ["C", 0.5, 0.8333, 0.225], ["C", 0.5, 0.3333, 0.225], ["C", 0.6667, 0.6667, 0.225], ["C", 0.8333, 0.0, 0.225], ["C", 0.6667, 0.1667, 0.225], ["C", 0.8333, 0.5, 0.225], ["C", 0.0, 0.8333, 0.225], ["C", 0.0, 0.3333, 0.225], ["H", 0.1667, 0.6667, 0.2474], ["H", 0.3333, 0.0, 0.2474], ["H", 0.1667, 0.1667, 0.2474], ["H", 0.3333, 0.5, 0.2474], ["H", 0.5, 0.8333, 0.2474], ["H", 0.5, 0.3333, 0.2474], ["H", 0.6667, 0.6667, 0.2474], ["H", 0.8333, 0.0, 0.2474], ["H", 0.6667, 0.1667, 0.2474], ["H", 0.8333, 0.5, 0.2474], ["H", 0.0, 0.8333, 0.2474], ["H", 0.0, 0.3333, 0.2474], ["Zn", 0.2995, 0.4413, 0.88], ["Zn", 0.9762, 0.639, 0.637], ["O", 0.6449, 0.8169, 0.965], ["Zn", 0.7953, 0.4387, 0.8494], ["Zn", 0.6145, 0.7661, 0.6866], ["O", 0.3231, 0.4964, 0.9192], ["O", 0.0681, 0.3035, 0.7628], ["O", 0.6513, 0.6734, 0.9093], ["O", 0.0024, 0.8299, 0.6588], ["Zn", 0.1247, 0.6487, 0.8128], ["O", 0.1654, 0.8361, 0.9658], ["Zn", 0.7388, 0.3875, 0.7422], ["O", 0.8348, 0.1595, 0.9663], ["O", 0.6156, 0.4863, 0.8055], ["O", 0.1065, 0.2954, 0.8676], ["Zn", 0.0765, 0.6088, 0.7398], ["Zn", 0.8414, 0.1869, 0.6757], ["O", 0.575, 0.325, 0.7192], ["Zn", 0.9384, 0.3168, 0.7927], ["Zn", 0.4132, 0.7395, 0.8428], ["Zn", 0.0556, 0.8439, 0.7575], ["Zn", 0.0149, 0.1811, 0.6356], ["O", 0.4934, 0.5003, 0.6109], ["O", 0.0601, 0.0224, 0.7568], ["O", 0.3168, 0.1576, 0.966], ["O", 0.8233, 0.6543, 0.9639], ["O", 0.9942, 0.9908, 0.6096], ["O", 0.49, 0.9078, 0.7207], ["O", 0.1514, 0.6603, 0.6596], ["Zn", 0.6605, 0.4991, 0.637], ["Zn", 0.2853, 0.49, 0.7852], ["Zn", 0.1681, 0.831, 0.6838], ["O", 0.3569, 0.4059, 0.7546], ["Zn", 0.4911, 0.1674, 0.9464], ["Zn", 0.6625, 0.3449, 0.6829], ["Zn", 0.5607, 0.8417, 0.7922], ["O", 0.8365, 0.0114, 0.6569], ["Zn", 0.3141, 0.2233, 0.6829], ["Zn", 0.529, 0.4658, 0.7332], ["O", 0.2733, 0.3035, 0.8066], ["Zn", 0.3049, 0.9878, 0.8399], ["O", 0.2756, 0.7948, 0.8357], ["O", 0.0051, 0.0034, 0.9654], ["O", 0.9258, 0.6064, 0.8294], ["Hf", 0.1438, 0.9774, 0.9385], ["O", 0.5017, 0.0109, 0.9665], ["Zn", 0.3373, 0.3344, 0.9404], ["O", 0.1784, 0.1643, 0.6516], ["Zn", 0.9124, 0.2493, 0.8822], ["O", 0.8526, 0.1212, 0.7142], ["O", 0.1707, 0.8351, 0.6109], ["Zn", 0.9927, 0.0386, 0.7149], ["O", 0.4998, 0.9993, 0.6116], ["O", 0.2098, 0.562, 0.7196], ["O", 0.3277, 0.2611, 0.8662], ["O", 0.7183, 0.9088, 0.7653], ["Zn", 0.3268, 0.8212, 0.6356], ["O", 0.3298, 0.6603, 0.6115], ["O", 0.3314, 0.6639, 0.9653], ["Zn", 0.4921, 0.9795, 0.684], ["O", 0.0282, 0.3442, 0.6631], ["Zn", 0.108, 0.2878, 0.8276], ["O", 0.8317, 0.8424, 0.7077], ["Zn", 0.8257, 0.8418, 0.8958], ["Zn", 0.3423, 0.8434, 0.9483], ["Zn", 0.5072, 0.6812, 0.6305], ["O", 0.6152, 0.4259, 0.8608], ["O", 0.6607, 0.3436, 0.6116], ["O", 0.4459, 0.805, 0.9155], ["Zn", 0.1552, 0.4794, 0.9419], ["O", 0.3431, 0.1589, 0.6091], ["Zn", 0.5165, 0.1745, 0.6343], ["O", 0.3296, 0.9992, 0.9218], ["O", 0.0114, 0.4997, 0.9653], ["O", 0.5159, 0.8353, 0.6588], ["O", 0.8403, 0.1625, 0.611], ["O", 0.8909, 0.7998, 0.7949], ["Zn", 0.671, 0.008, 0.6326], ["O", 0.6604, 0.6773, 0.6551], ["Zn", 0.8777, 0.6946, 0.6945], ["O", 0.0256, 0.9036, 0.9039], ["O", 0.1684, 0.3297, 0.9662], ["Zn", 0.3359, 0.3192, 0.629], ["Zn", 0.9454, 0.295, 0.7348], ["Zn", 0.6795, 0.9921, 0.7326], ["Hf", 0.1112, 0.1048, 0.8787], ["Zn", 0.4348, 0.9419, 0.8952], ["O", 0.5202, 0.336, 0.9231], ["O", 0.9179, 0.1257, 0.8132], ["O", 0.6501, 0.1616, 0.6672], ["O", 0.5375, 0.649, 0.7199], ["O", 0.9134, 0.4381, 0.7188], ["O", 0.7484, 0.5892, 0.7499], ["Zn", 0.4005, 0.709, 0.7352], ["Zn", 0.9518, 0.8059, 0.8354], ["O", 0.462, 0.1591, 0.8185], ["O", 0.0634, 0.7659, 0.718], ["O", 0.6772, 0.3301, 0.9654], ["O", 0.6787, 0.8389, 0.6093], ["O", 0.0535, 0.6802, 0.7751], ["Zn", 0.2049, 0.2148, 0.767], ["Zn", 0.6693, 0.5062, 0.9435], ["Zn", 0.9101, 0.9895, 0.7854], ["O", 0.1847, 0.2067, 0.7112], ["O", 0.7926, 0.2632, 0.8535], ["O", 0.3294, 0.9782, 0.6633], ["Hf", 0.4525, 0.3328, 0.8272], ["Hf", 0.8456, 0.8471, 0.6388], ["Zn", 0.0609, 0.505, 0.6872], ["O", 0.8151, 0.532, 0.6682], ["O", 0.1721, 0.3435, 0.6104], ["Zn", 0.8435, 0.3296, 0.9483], ["O", 0.4958, 0.5087, 0.9646], ["O", 0.7826, 0.7894, 0.8545], ["O", 0.1221, 0.4657, 0.8107], ["Hf", 0.8134, 0.5809, 0.7902], ["O", 0.4856, 0.3187, 0.6593], ["O", 0.1226, 0.9828, 0.8468], ["Zn", 0.7227, 0.7549, 0.7427], ["Zn", 0.2243, 0.3916, 0.7246], ["Zn", 0.1351, 0.4875, 0.6321], ["O", 0.1692, 0.1691, 0.9196], ["Zn", 0.1797, 0.9986, 0.634], ["Zn", 0.608, 0.1171, 0.8377], ["Zn", 0.6173, 0.6103, 0.8669], ["O", 0.8903, 0.0455, 0.8804], ["Zn", 0.4911, 0.259, 0.8864], ["O", 0.8121, 0.3859, 0.7797], ["O", 0.9949, 0.5074, 0.6101], ["Hf", 0.5091, 0.683, 0.9361], ["Zn", 0.7943, 0.9769, 0.8426], ["O", 0.4318, 0.5804, 0.853], ["O", 0.5976, 0.9262, 0.8292], ["Zn", 0.9979, 0.1718, 0.9443], ["O", 0.4732, 0.0808, 0.8696], ["O", 0.9682, 0.3194, 0.9199], ["O", 0.8323, 0.6741, 0.611], ["O", 0.3913, 0.6942, 0.7764]]}, "definitions": "The barrier for holes is the channel's valence edge less the insulator's, and that for electrons is the insulator's conduction edge less the channel's. By our own rule, the glass's valence edge passes over one filled level for every 20 anions, which in oxides usually puts it 0.2 to 0.7 eV under the highest, and with nitrogen can put it further. Its conduction edge passes over up to as many empty levels that are spread over fewer than ten atoms.", "run_times": ["r²SCAN and HSE06 on the channel's crystal (8 atoms): 8 s on 16 vCPUs (Intel Xeon).", "melt, quench and vibrations of the glass with PET-MAD, 6 runs (134 atoms): 1,139 to 3,505 s each on 4 vCPUs (AMD EPYC, Intel Xeon).", "r²SCAN relaxation of the glass in the DFT code, 6 runs (134 atoms): 157 to 312 s each on 16 vCPUs (AMD EPYC, Intel Xeon).", "levels of the glass in the DFT code, once with HSE06 and twice with dielectric-dependent PBE0, 6 runs (134 atoms): 590 to 1,061 s each on 16 vCPUs (AMD EPYC, Intel Xeon).", "melt and quench of the insulator on the channel with PET-MAD, 10 runs (306 atoms): 820 to 2,465 s each on 16 vCPUs (AMD EPYC, Intel Xeon).", "r²SCAN relaxation of the stack in the DFT code, 10 runs (402 atoms): 261 to 783 s each on 16 vCPUs (AMD EPYC, Intel Xeon)."]}